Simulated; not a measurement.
{"formula": "Fe2TiGe", "space_group": "P4/mmm", "property": "plasma frequency and Fermi velocity", "method": {"name": "r²SCAN", "program": "The DFT code and BoltzTraP2 26.3.1", "known_error": "In our tests on 28 metals, its plasma frequencies missed the measured ones by 13% in the median and were mostly too high, most of all in the magnets Fe and FeSn, at 1.7 and 2.6 times the measured."}, "notes": ["BoltzTraP2 interpolated the bands from 336 irreducible k-points. The sums over the Fermi surface are at 300 K, without spin–orbit coupling. The plasma frequency is Drude's, unscreened. All electrons are taken to have one mean free path λ, which isn't calculated. Correlations that make electrons heavier are left out.", "These are the figures of the magnetic order that is given, and can change much with that order.", "The remaining notes are on the crystal's structure and ground state.", "r²SCAN puts the magnetic metals Cr, Fe and Co too low in energy beside many of their compounds, so one that has been made can seem unstable, most of all where that element is among its competing phases.", "r²SCAN can give a metal moments that are too large, or that the real one lacks, and can choose the wrong order."], "caution": "The crystal's structure or ground state is in some doubt; see the notes after the results.", "values": {"plasma_frequency_eV": 4.38, "rms_fermi_velocity_1e5_m_per_s": 4.6, "resistivity_times_mean_free_path_1e-16_ohm_m2": 12.9, "lowest_plasma_frequency_eV": 4.0, "highest_plasma_frequency_eV": 5.07, "resistivity_times_mean_free_path_along_best_axis_1e-16_ohm_m2": 10.2, "resistivity_times_mean_free_path_along_worst_axis_1e-16_ohm_m2": 14.8, "spin_polarisation_of_current_percent": 43}, "structure": {"cell": {"a": 3.73, "c": 3.888}, "sites": [["Fe", "2e", 0, 0.5, 0.5], ["Ti", "1a", 0, 0, 0], ["Ge", "1c", 0.5, 0.5, 0]], "relaxed_in": "r²SCAN", "starting_structure": "a calculated one from the Open Quantum Materials Database"}, "ground_state": {"method": "r²SCAN", "program": "dft", "energy_above_hull_meV_per_atom": 127, "magnetic_order": "ferrimagnetic"}, "notes_on_the_results": {"notes": ["The plasma frequency is 4.00 eV in the ab plane and 5.07 along c, with a root mean square of 4.38.", "The resistivity times λ is 14.8 × 10⁻¹⁶ Ω m² in the ab plane and 10.2 along c, with a harmonic mean of 12.9.", "The mean plasma frequency is 3.71 eV for the majority spin and 2.33 eV for the minority spin, which add in squares. In these sums the two spins have 0.22 and 0.25 states per eV and atom, with root-mean-square velocities of 5.75 and 3.32 × 10⁵ m/s. With one relaxation time, the current's spin polarisation is 43%, in favour of the majority spin.", "The remaining notes are on the crystal's structure and ground state.", "The crystal's relaxation moved far from the starting structure.", "Another structure of this formula, one from the Materials Project in space group Fm-3m, lies 32 meV per atom below the crystal."]}, "run_times": {"this_property": ["r²SCAN single point with band energies, 3 runs (4 atoms, 3,920 k-points, spin-polarised): from 11 s (bands at 320 k-points) to 15 s (bands at 135 k-points) on 16 vCPUs (Intel Xeon), summing to 38 s.", "BoltzTraP2, band interpolation and Boltzmann transport, 2 runs (4 atoms, 7 bands): 9 s (135 irreducible k-points) and 10 s (336 irreducible k-points) on 4 vCPUs (AMD EPYC).", "Together these used 11 vCPU-minutes."]}}